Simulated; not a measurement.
{"formula": "LiLuPdSi", "space_group": "F-43m", "property": "effective masses", "method": {"name": "r²SCAN without spin–orbit coupling or phonons, as the bare bands' conductivity masses, averaged over each edge's carriers at 300 K", "program": "The DFT code and BoltzTraP2 26.3.1", "known_error": "In our tests against HSE06 with spin–orbit coupling, r²SCAN's mean masses were 8% off for the electrons of 12 semiconductors and 13% off for the holes of nine, which were mostly too light."}, "notes": ["The distance to the next band is the least at one k-point, among the states within 0.1 eV of the edge.", "Coordinates of k are in the reciprocal axes of the conventional cell.", "The remaining notes are on the crystal's structure and ground state.", "In an intermetallic compound, boride, carbide or silicide of a transition metal, the gap in r²SCAN can be too wide as well as too narrow."], "structure": {"cell": {"a": 6.331}, "sites": [["Li", "4a", 0, 0, 0], ["Lu", "4c", 0.25, 0.25, 0.25], ["Pd", "4b", 0.5, 0.5, 0.5], ["Si", "4d", 0.75, 0.75, 0.75]], "relaxed_in": "r²SCAN", "starting_structure": "a calculated one from the Open Quantum Materials Database"}, "values": {"electron_mass_mₑ": 0.44, "electron_density_of_states_mass_mₑ": 1.8, "effective_density_of_conduction_states_at_300_K_per_cm3": 6.1e+19, "conduction_bottom_at": "near k = (0.39, 0, 0)", "distance_to_the_next_conduction_band_eV": 1.69, "hole_mass_mₑ": 0.25, "hole_density_of_states_mass_mₑ": 1.4, "effective_density_of_valence_states_at_300_K_per_cm3": 4e+19, "valence_top_at": "near k = (0.22, 0.22, 0)", "distance_to_the_next_valence_band_eV": 0.55}, "ground_state": {"method": "r²SCAN", "program": "dft", "energy_above_hull_meV_per_atom": 54, "magnetic_order": "none"}, "run_times": {"this_property": ["r²SCAN single point with band energies, 7 runs (4 atoms, 7×7×7 k-mesh): from 6 s (bands at 35 k-points) to 18 s (bands at 320 k-points) on 4 vCPUs (Intel Xeon), summing to 81 s.", "BoltzTraP2, band interpolation and Boltzmann transport (4 atoms, 4 bands, 612 irreducible k-points): 41 s on 4 vCPUs (AMD EPYC).", "Together these used 8.1 vCPU-minutes."]}}